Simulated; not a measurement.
{"formula": "Pt3V2S8", "space_group": "Pbam", "property": "surface energy and band edges", "of": {"face": "(0 1 0)", "termination": "S, with Pt at 0.89 Å and S at 1.86 Å beneath it as cut"}, "method": {"name": "r²SCAN on a slab, with HSE06 for the band edges that are marked so", "program": "dft", "known_error": "In our tests on ten faces, ionisation energies were on average 0.4 eV off in HSE06 and 0.8 in r²SCAN, and up to 1.1 and 1.7 too low (MgO), and seven faces' affinities 0.3 and 0.4 eV off on average, and up to 0.9 and 1.2; the surface energy is untested."}, "notes": ["The cut isn't flat, but goes round some atoms.", "The cut breaks 5.7 Pt–S (2.44 Å) bonds per nm², for the two new faces together.", "The slab is bare and stoichiometric. A learned potential (PET-OMat) chose its cut and starting positions, from which r²SCAN relaxed it, with its middle held. A reconstruction may have been missed.", "The values leave out spin–orbit coupling."], "caution": "The crystal's structure or ground state is in some doubt; see the notes after the results.", "structure": {"cell": {"a": 10.292, "b": 14.273, "c": 3.407}, "sites": [["Pt", "2a", 0, 0, 0], ["Pt", "4g", 0.1333, 0.2739, 0], ["V", "4h", 0.2033, 0.8736, 0.5], ["S", "4g", 0.0412, 0.8413, 0], ["S", "4g", 0.2252, 0.9925, 0], ["S", "4h", 0.0691, 0.3757, 0.5], ["S", "4h", 0.2383, 0.7112, 0.5]], "relaxed_in": "r²SCAN", "starting_structure": "a guess, made by putting other elements into another crystal's structure, and relaxing or resizing it with learned potentials", "slab": {"atoms": 52, "thickness_A": 28.5, "surface_cell": {"a": 3.41, "b": 10.29, "gamma": 90.0}}}, "values": {"surface_energy_J_per_m2": 0.37, "ionisation_energy_eV": 5.55, "electron_affinity_eV": 5.24, "ionisation_energy_hse06_eV": 5.77, "electron_affinity_hse06_eV": 4.98, "gap_at_face_eV": 0.31, "tensile_surface_stress_averaged_over_directions_N_per_m": 0.2, "outer_atoms_move_out_from_slab_middle_A": {"S": 0.03}}, "ground_state": {"method": "r²SCAN", "program": "dft", "energy_above_hull_meV_per_atom": 50, "magnetic_order": "none"}, "notes_on_the_results": {"notes": ["The remaining notes are on the crystal's structure and ground state.", "In r²SCAN, a gap as narrow as this crystal's is often half the real one, or less."]}, "run_times": {"this_property": ["The learned potential PET-OMat, first guess at the structure, which DFT may not use (26 atoms): 8 s on 4 vCPUs (AMD EPYC).", "The learned potential PET-OMat, screening and relaxations of candidate slabs, 4 runs: from 47 s (at most 128 atoms, 1 face) to 5.2 min (at most 128 atoms, 12 faces) on 16 vCPUs, summing to 11 min.", "r²SCAN relaxation in a fixed cell, 7 runs (cell with vacuum): from 30 s (26 atoms, 21 k-points, 5 steps) to 2.6 min (78 atoms, 33 k-points, 4 steps) on 16 vCPUs (Intel Xeon), summing to 9.8 min.", "r²SCAN single point, 10 runs: from 15 s (26 atoms, 81 k-points) to 2.5 min (52 atoms, 64 k-points, cell with vacuum) on 16 vCPUs, summing to 11 min.", "r²SCAN single point, 2 runs (26 atoms, cell with vacuum): 38 s (10 k-points) and 67 s (27 k-points) on 4 vCPUs (Intel Xeon).", "r²SCAN single point with band energies, 3 runs (bands at 23 k-points, cell with vacuum): from 93 s (52 atoms, 27 k-points) to 5.0 min (78 atoms, 18 k-points) on 16 vCPUs (Intel Xeon), summing to 10 min.", "r²SCAN single point with band energies, 2 runs (26 atoms, bands at 1 k-point): 29 s (32 k-points) and 31 s (40 k-points) on 4 vCPUs (Intel Xeon).", "HSE06 single point with band energies (26 atoms, 32 k-points, bands at 1 k-point): 47 s on 32 vCPUs (Intel Xeon).", "HSE06 single point (26 atoms, 32 k-points): 41 s on 32 vCPUs (AMD EPYC).", "HSE06 single point, 3 runs (cell with vacuum): from 1.8 min (26 atoms, 10 k-points) to 9.1 min (52 atoms, 12 k-points) on 16 vCPUs (Intel Xeon), summing to 14 min.", "Together these used 16 vCPU-hours.", "These runs were for 3 cuts of its faces together."]}}